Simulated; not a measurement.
{"formula": "Hf2MnPd9", "space_group": "P4/mmm", "property": "plasma frequency and Fermi velocity", "method": {"name": "r²SCAN", "program": "The DFT code and BoltzTraP2 26.3.1", "known_error": "In our tests on 28 metals, its plasma frequencies missed the measured ones by 13% in the median and were mostly too high, most of all in the magnets Fe and FeSn, at 1.7 and 2.6 times the measured."}, "notes": ["BoltzTraP2 interpolated the bands from 702 irreducible k-points. The sums over the Fermi surface are at 300 K, without spin–orbit coupling. The plasma frequency is Drude's, unscreened. All electrons are taken to have one mean free path λ, which isn't calculated. Correlations that make electrons heavier are left out.", "These are the figures of the magnetic order that is given, and can change much with that order.", "The remaining notes are on the crystal's structure and ground state.", "r²SCAN can give a metal moments that are too large, or that the real one lacks, and can choose the wrong order."], "values": {"plasma_frequency_eV": 3.81, "rms_fermi_velocity_1e5_m_per_s": 5.38, "resistivity_times_mean_free_path_1e-16_ohm_m2": 21.1, "lowest_plasma_frequency_eV": 2.77, "highest_plasma_frequency_eV": 4.23, "resistivity_times_mean_free_path_along_best_axis_1e-16_ohm_m2": 17.6, "resistivity_times_mean_free_path_along_worst_axis_1e-16_ohm_m2": 35.1, "spin_polarisation_of_current_percent": 10}, "structure": {"cell": {"a": 3.961, "c": 11.862}, "sites": [["Hf", "2g", 0, 0, 0.3276], ["Mn", "1a", 0, 0, 0], ["Pd", "1c", 0.5, 0.5, 0], ["Pd", "2e", 0, 0.5, 0.5], ["Pd", "2h", 0.5, 0.5, 0.3337], ["Pd", "4i", 0, 0.5, 0.166]], "relaxed_in": "r²SCAN", "starting_structure": "a calculated one from the Alexandria database"}, "ground_state": {"method": "r²SCAN", "program": "dft", "energy_above_hull_meV_per_atom": 0, "magnetic_order": "ferromagnetic"}, "notes_on_the_results": {"notes": ["The plasma frequency is 4.23 eV in the ab plane and 2.77 along c, with a root mean square of 3.81.", "The resistivity times λ is 17.6 × 10⁻¹⁶ Ω m² in the ab plane and 35.1 along c, with a harmonic mean of 21.1.", "The mean plasma frequency is 2.82 eV for the majority spin and 2.56 eV for the minority spin, which add in squares. In these sums the two spins have 0.12 and 0.17 states per eV and atom, with root-mean-square velocities of 6.16 and 4.75 × 10⁵ m/s. With one relaxation time, the current's spin polarisation is 10%, in favour of the majority spin."]}, "run_times": {"this_property": ["r²SCAN single point with band energies, 8 runs (12 atoms, 648 k-points, spin-polarised): from 19 s (bands at 56 k-points) to 63 s (bands at 320 k-points) on 16 vCPUs, summing to 5.0 min.", "BoltzTraP2, band interpolation and Boltzmann transport, 4 runs (12 atoms, 14 bands): from 13 s (300 irreducible k-points) to 15 s (702 irreducible k-points) on 4 vCPUs, summing to 56 s.", "Together these used 84 vCPU-minutes."]}}